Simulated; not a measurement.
{"formula": "Tl3TaS4", "space_group": "I-43m", "property": "the gap in a hybrid whose share of exact exchange follows the crystal's screening", "method": {"name": "a dielectric-dependent hybrid, starting from the crystal as relaxed in r²SCAN+rVV10", "program": "dft", "run_in": "DD-r²SCANH with spin–orbit coupling", "in_general": "DD-r²SCANH is r²SCAN with a share 1/ε∞ of exact exchange at every range. Elements beyond Ni bring spin–orbit coupling, except beside some lanthanides. Zero-point motion, narrowing wide gaps by up to 1 eV, is omitted. Allowing for both, over 39 solids (Riemelmoser et al., 2026, Nat. Commun. 17, 8323) its mean error was 0.1 eV for gaps under 4.5 eV and 0.4 above. HSE06 rivals it only below 2 eV. The DFT code gives the permittivity and the levels, and our own scripts find the band edges among them.", "caveats": ["This hybrid has no fitted number, but its authors chose r²SCAN as its base by agreement with measured band gaps, and this crystal may have been among those compared."]}, "notes": ["That share is the inverse of the electronic permittivity, which by perturbation theory in r²SCAN is 6.38."], "structure": {"cell": {"a": 7.652}, "sites": [["Tl", "6b", 0, 0.5, 0.5], ["Ta", "2a", 0, 0, 0], ["S", "8c", 0.1718, 0.1718, 0.1718]], "relaxed_in": "r²SCAN+rVV10", "starting_structure": "a measured one from the Crystallography Open Database"}, "values": {"band_gap_by_DD-r²SCANH_in_eV": 3.07, "excess_of_the_least_direct_gap_over_the_band_gap_by_DD-r²SCANH_in_eV": 0.25, "electronic_permittivity_by_r²SCAN": 6.38}, "notes_on_the_results": {"notes": ["The DFT code calculated the crystal as relaxed in r²SCAN+rVV10, with no atom moved, in the dielectric-dependent hybrid DD-r²SCANH, which here is r²SCAN with 15.7% exact exchange at every range.", "Band gap in DD-r²SCANH, with spin–orbit coupling: 3.07 eV, indirect, from N to H. The least direct gap is 3.33 eV, at H. Without the coupling the band gap is 3.65 eV."]}, "run_times": {"this_calculation": ["r²SCAN DFPT permittivity and Born charges with their ground state (8 atoms, 4×4×4 k-mesh, 4×4×4 k-mesh for the density and further k-points of its own for the field's response): 15 s on 4 vCPUs (AMD EPYC).", "r²SCAN-based global hybrid single point with band energies (8 atoms, 4×4×4 k-mesh, bands at 2 k-points): 22 s on 16 vCPUs (AMD EPYC).", "r²SCAN+SOC single point with band energies (8 atoms, 3×3×3 k-mesh, with a search for the band edges over many further k-points): 20 s on 16 vCPUs (Intel Xeon).", "r²SCAN-based global hybrid+SOC single point with band energies (8 atoms, 4×4×4 k-mesh, bands at 1 k-point): 1.8 min on 16 vCPUs (AMD EPYC).", "Together these used 42 vCPU-minutes."]}}